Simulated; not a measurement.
{"property": "how strain changes a hop's barrier", "host": "bcc W", "formula": "W", "defect": "Ge on a site of W paired with a vacancy of W", "symbol": "Ge_W–v_W", "method": "Plane-wave PAW DFT, in a supercell of 128 sites with 4×4×4 k-points, Methfessel–Paxton smearing of 0.2 eV and the defect's own symmetry, at 0 K and without vibrations, dispersion or spin–orbit coupling. The starts are the lowest form and the highest saddle of the lowest path for long-range travel that a search with elastic bands had found in r²SCAN, without strain and with an older build. That path keeps the vacancy within 4.5 Å of the guest. PBEsol relaxed the atoms to 0.005 eV/Å without strain, and to 0.01 at each strain of the series. The saddle, to twice those forces, came from a minimum-mode search on 2×2×2 k-points that tested its curvature and order once but not its ends, and was mostly followed by relaxations across that mode and our own Newton steps along it. r²SCAN and RPBE each moved the atoms again, without strain. Each method has its own lattice and elastic constants, and its cutoff's middle is 390 eV in PBEsol, 450 eV in r²SCAN and 390 eV in RPBE. Each relaxed cell was searched for lower electronic states of that symmetry. A strained one starts from the unstrained structure and magnetic order, so another form may come lower under strain. Dipoles come from the stress less the perfect supercell's, averaged over the defect's own symmetry.", "known_error": "This kind missed its check against measurements. The main methods missed five measured migration volumes, all small and four of them in metals, by 93% of their mean size on average, and one in its sign. PBEsol came within 15% on average of ten activation volumes of diffusion in Cu, Ag, Au and Al, but those are mostly the vacancy's formation. Five interstitials' anisotropies at rest in bcc metals came within 4% on average, though four were measured only as one range. No compound or saddle's anisotropy was checked. The k-mesh suits the barrier and the migration volume, in which its error mostly cancels, but is coarse for each state's own relaxation volume and dipole. ", "definitions": "Strain and stress are positive in tension. The conventional cell's a lies along x and its b in the plane of x and y, and tensors are listed as xx, yy, zz, yz, xz and xy. The elastic dipole is minus the formation energy's slope in the strain, with the atoms' chemical potentials fixed. The relaxation volume is that energy's slope in the pressure, where 1 Å³ is 6.24 meV/GPa. It's the crystal's change of volume at a fixed number of sites. An atom's listed neighbours are only its nearest, and may leave out bonds that are over about a tenth longer. So these volumes and the series leave out the new site that a vacancy's atom may take elsewhere, which its formation volume and enthalpy would include. The barrier is the saddle's energy over the lowest form's, which needn't lie beside it, and leaves out the defect's formation. The migration dipole is the saddle's less the mean over the lowest form's orientations, and a positive migration volume means that pressure raises the barrier. Under biaxial strain the crystal is a film on the named plane with a free face, and under uniaxial stress a bar along the named direction with free sides, both by linear elasticity. Slopes are for the printed orientation under each equivalent plane or direction. The series takes at each sign the one that lowers the energy most, as if the defect could turn, and does so for the form and the saddle separately, so it gives the easiest copy of this hop, which needn't be enough for long-range travel. The barrier's slopes hold only while a strain splits the lowest form's orientations by less than kT.", "notes": [], "host_crystal": {"space_group": "Im-3m", "a_b_c_Å": {"PBEsol": [3.154, 3.154, 3.154], "r²SCAN": [3.169, 3.169, 3.169], "RPBE": [3.197, 3.197, 3.197]}, "volume_per_atom_Å3": {"PBEsol": 15.69, "r²SCAN": 15.91, "RPBE": 16.34}, "bulk_modulus_GPa": {"PBEsol": 322, "r²SCAN": 319, "RPBE": 293}, "elastic_constants_in_PBEsol_GPa": {"C11": 549, "C12": 209, "C44": 149}}, "lowest_form": {"structure_in_PBEsol": {"point_group_within_0.04_Å": "3m", "in_words": "One Ge has 3 W at 2.67 Å and 6 W at 2.86 to 2.93 Å, and lies 0.34 Å from a site of W, which in the perfect crystal has 8 neighbours at a mean 2.73 Å. A site of W, which in the perfect crystal has 8 neighbours at a mean 2.73 Å, is empty, with 1 Ge at 2.39 Å and 7 W at 2.70 Å from its middle.", "nearest_atoms_Å": ["Ge -0.69 -0.69 0.69", "W -2.47 0.71 -0.71", "W 0.71 0.71 2.47", "W 0.71 -2.47 -0.71", "W 2.23 -0.87 0.87", "W 2.25 -0.87 -2.25", "W -0.87 2.23 0.87", "W 2.25 2.25 0.87", "W 2.25 2.25 -2.25", "W -0.87 2.25 -2.25", "W -0.87 -0.87 -2.23", "W -2.46 -2.46 -0.69", "W 0.69 -2.46 2.46", "W -2.46 0.69 2.46"]}, "Bader_charges_and_volumes_in_PBEsol": "Ge -0.28 e and 16.2 Å³", "elastic_dipole_eV": {"PBEsol": [-13.4, -13.4, -13.4, 1.1, 1.1, -1.1], "r²SCAN": [-13.6, -13.6, -13.6, 1.2, 1.2, -1.2], "RPBE": [-11.8, -11.8, -11.8, 1.1, 1.1, -1.1]}, "relaxation_volume_Å3": {"PBEsol": -6.7, "r²SCAN": -6.8, "RPBE": -6.4}}, "saddle": {"structure_in_PBEsol": {"point_group_within_0.04_Å": "m", "in_words": "One Ge has 8 W at 2.65 to 2.79 Å, and lies on a site of W, which in the perfect crystal has 8 neighbours at a mean 2.73 Å. A site of W, which in the perfect crystal has 8 neighbours at a mean 2.73 Å, is empty, with 1 W at 1.57 Å, 6 W at 2.65 to 2.75 Å and 1 Ge at 2.72 Å from its middle. The host's other largest moves are W by 1.17 Å.", "nearest_atoms_Å": ["Ge -0.78 -0.78 0.80", "W -0.14 -0.14 -1.69", "W 2.28 -0.78 0.73", "W -0.78 2.28 0.73", "W 2.31 2.31 -2.36", "W 2.34 2.34 0.76", "W 0.79 0.79 2.36", "W 0.78 -2.39 2.36", "W -2.39 0.78 2.36", "W -2.35 -2.35 -0.81", "W -2.38 -2.38 2.37", "W 2.37 -0.81 -2.39", "W -0.81 2.37 -2.39", "W -2.45 0.81 -0.78", "W 0.81 -2.45 -0.78"]}, "Bader_charges_and_volumes_in_PBEsol": "Ge -0.35 e and 15.0 Å³", "elastic_dipole_eV": {"PBEsol": [-13.6, -13.6, -12.3, -2.6, -2.6, -3.5], "r²SCAN": [-13.3, -13.3, -11.9, -2.5, -2.5, -3.6], "RPBE": [-11.5, -11.5, -10.4, -2.4, -2.4, -3.2]}, "relaxation_volume_Å3": {"PBEsol": -6.5, "r²SCAN": -6.4, "RPBE": -6.1}}, "hop": {"largest_moves_between_its_ends": "W by (1.6, 1.6, 1.5) Å", "barrier_eV": {"PBEsol": 2.05, "r²SCAN": 2.26, "RPBE": 2.02}, "migration_dipole_eV": {"PBEsol": [-0.2, -0.2, 1.1, -2.6, -2.6, -3.5], "r²SCAN": [0.3, 0.3, 1.7, -2.5, -2.5, -3.6], "RPBE": [0.3, 0.3, 1.3, -2.4, -2.4, -3.2]}, "migration_volume_Å3": {"PBEsol": 0.1, "r²SCAN": 0.4, "RPBE": 0.4}, "slopes_of_the_barrier": {"meV_per_%_of_biaxial_strain": {"(1 1 0)": {"PBEsol": -75, "r²SCAN": -82, "RPBE": -73}, "(1 -1 0)": {"PBEsol": 53, "r²SCAN": 47, "RPBE": 45}, "(1 0 -1), (0 1 -1)": {"PBEsol": 49, "r²SCAN": 41, "RPBE": 38}, "(1 0 1), (0 1 1)": {"PBEsol": -47, "r²SCAN": -50, "RPBE": -47}}, "meV_per_%_of_strain_under_uniaxial_stress": {"[1 0 0], [0 1 0]": {"PBEsol": 4, "r²SCAN": 2, "RPBE": 2}, "[0 0 1]": {"PBEsol": -12, "r²SCAN": -15, "RPBE": -12}}}, "classical_rates_with_an_assumed_prefactor_of_1e13_per_s": {"at_400_°C": {"log10_of_hops_per_s": {"PBEsol": -2.4, "r²SCAN": -3.9, "RPBE": -2.1}, "factor_at_1_GPa_of_pressure": {"PBEsol": 0.99, "r²SCAN": 0.96, "RPBE": 0.96}, "range_of_the_methods_in_decades": 1.8}}}, "agreement_of_the_methods": "Each of the defect's volumes and slopes has 3 methods. Of the 7 that aren't close to zero, they agree on every sign, and their range is a median 11% of the largest size.", "series_in_PBEsol": {"hydrostatic_pressure": {"volume_change_%": [-1.5, 0.0, 1.5], "pressure_GPa": [5.0, 0.0, -4.67], "lowest_form": {"mean_distance_from_Ge_to_its_9_nearest_W_Å": [2.803, 2.82, 2.836], "mean_distance_from_an_empty_site_of_W_to_its_neighbours_Å": [2.644, 2.66, 2.676]}, "saddle": {"mean_distance_from_Ge_to_its_8_nearest_W_Å": [2.724, 2.74, 2.757], "mean_distance_from_an_empty_site_of_W_to_its_neighbours_Å": [2.542, 2.558, 2.574]}, "barrier_eV": [2.056, 2.053, 2.047]}, "biaxial_strain_on_(1 1 0)_unless_another_is_named": {"strain_%": [-2.0, -1.0, 0.0, 1.0, 2.0], "stress_GPa": [-12.59, -5.97, 0.0, 5.35, 10.14], "volume_change_per_unit_strain": 1.17, "lowest_form": {"plane": ["(1 -1 0)", "(1 -1 0)", null, "(1 1 0)", "(1 1 0)"], "mean_distance_from_Ge_to_its_9_nearest_W_Å": [2.803, 2.811, 2.82, 2.836, 2.853], "mean_distance_from_an_empty_site_of_W_to_its_neighbours_Å": [2.635, 2.648, 2.66, 2.672, 2.683]}, "saddle": {"plane": ["(1 -1 0)", "(1 -1 0)", null, "(1 1 0)", "(1 1 0)"], "mean_distance_from_Ge_to_its_8_nearest_W_Å": [2.714, 2.727, 2.74, 2.756, 2.771], "mean_distance_from_an_empty_site_of_W_to_its_neighbours_Å": [2.538, 2.548, 2.558, 2.57, 2.581]}, "barrier_eV": [1.946, 2.009, 2.053, 1.989, 1.92]}, "uniaxial_stress_along_[1 0 0]_unless_another_is_named": {"strain_%": [-1.0, 0.0, 1.0], "stress_GPa": [-4.45, 0.0, 4.21], "volume_change_per_unit_strain": 0.45, "lowest_form": {"mean_distance_from_Ge_to_its_9_nearest_W_Å": [2.815, 2.82, 2.825], "mean_distance_from_an_empty_site_of_W_to_its_neighbours_Å": [2.655, 2.66, 2.665]}, "saddle": {"direction": ["[1 0 0]", null, "[0 0 1]"], "mean_distance_from_Ge_to_its_8_nearest_W_Å": [2.737, 2.74, 2.747], "mean_distance_from_an_empty_site_of_W_to_its_neighbours_Å": [2.552, 2.558, 2.561]}, "barrier_eV": [2.039, 2.053, 2.034]}}, "run_times": ["PBEsol relaxation and search for lower states of the perfect supercell, in the DFT code (128 atoms): 61 s on 32 vCPUs (AMD EPYC).", "PBEsol relaxation and search for lower states, in the DFT code (127 atoms): 758 s on 32 vCPUs (AMD EPYC 9755).", "PBEsol relaxations and searches for lower states under strain of the perfect supercell, in the DFT code, 5 runs (128 atoms): 158 to 628 s each on 32 vCPUs (AMD EPYC).", "PBEsol relaxations and searches for lower states under strain, in the DFT code, 3 runs (127 atoms): 1,202 to 3,925 s each on 32 vCPUs (AMD EPYC, AMD EPYC 9755).", "PBEsol saddle search, in the DFT code (127 atoms): 1,145 s on 32 vCPUs (AMD EPYC 9755).", "PBEsol saddle search and search for lower states, in the DFT code (127 atoms): 544 s on 32 vCPUs (AMD EPYC).", "PBEsol saddle searches and searches for lower states under strain, in the DFT code, 3 runs (127 atoms): 2,112 to 5,171 s each on 32 vCPUs (AMD EPYC 9755, Intel Xeon).", "PBEsol saddle searches and searches for lower states under strain, in the DFT code, in which at least one calculation stopped for want of memory (127 atoms): 1,177 s on 32 vCPUs (Intel Xeon).", "r²SCAN relaxation and search for lower states of the perfect supercell, in the DFT code (128 atoms): 78 s on 32 vCPUs (AMD EPYC).", "r²SCAN relaxation and search for lower states, in the DFT code (127 atoms): 1,670 s on 32 vCPUs (AMD EPYC 9755).", "r²SCAN saddle search and search for lower states, in the DFT code (127 atoms): 2,791 s on 32 vCPUs (Intel Xeon).", "RPBE relaxation and search for lower states of the perfect supercell, in the DFT code (128 atoms): 65 s on 32 vCPUs (AMD EPYC).", "RPBE relaxation and search for lower states, in the DFT code (127 atoms): 379 s on 32 vCPUs (AMD EPYC).", "RPBE saddle search and search for lower states, in the DFT code (127 atoms): 1,131 s on 32 vCPUs (Intel Xeon)."]}